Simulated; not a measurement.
{"property": "capture of carriers at a defect's level", "host": "Hf₀.₅Zr₀.₅O₂ in hafnia's polar orthorhombic form, with Hf and Zr in alternate (001) planes", "formula": "HfZrO4", "space_group": "Pc", "defect": "Al on a site of Hf next to Ga on a site of Hf", "symbol": "Al_Hf–Ga_Hf", "level": "(-1/-2)", "method": "Every value is calculated by DFT, and not measured, in our plane-wave PAW DFT code. Each is under its method's name: the screened hybrid HSE06; DD-r²SCAN, which is r²SCAN with a share of 1/ε∞ = 0.205 of unscreened exact exchange; the middle-range hybrid HISS; or plain r²SCAN, whose gap is too narrow. The cell has 144 sites, on r²SCAN's lattice, with one mean-value k-point and smooth cutoffs centred on 510 eV (HSE06 and HISS) and 540 eV (DD-r²SCAN and r²SCAN). Each charge's start came from a search of many sites, shapes and spins in r²SCAN and HSE06, on an earlier build. HSE06 relaxed those starts. To find two states that a downhill path joins, one charge's structure is then given the other charge and relaxed. Each method relaxed both states at those spins, and followed each along the line through the minima, with closed shells kept unpolarised. Lower electronic states were searched for at both minima's structures, and not at the other points. The points take a looser SCF tolerance than the default, which moved a test's energy by under 0.2 meV. Where the carrier leaves its orbital on the defect, the difference of the two curves is extended as a straight line. Levels have Kumagai and Oba's correction (Phys. Rev. B 89, 195205), and count from that method's own band edges. The ions beyond the cell are added, as a second vibration that a point charge displaces, to the relaxation energies, Huang–Rhys factors, light, barriers and cross-sections. Cross-sections follow Alkauskas, Yan and Van de Walle (Phys. Rev. B 90, 075202), on each method's anharmonic curves. All take HSE06's electron–phonon coupling with the bands within 26 meV of the edge, uncorrected for the cell's charge, and a point charge's Sommerfeld factor at HSE06's harmonic mean mass. That analysis is by our own code. There is no spin–orbit coupling, dispersion term, vibrational entropy or narrowing of the gap by vibrations.", "lab_check": {"result": "This kind missed most of the marks that were set before it was compared with measurements. Only its levels passed. The figures are HSE06's, mostly for Si, Ge and GaN, and no gate oxide or silicon nitride was checked.", "levels": "Passed in HSE06 and DD-r²SCAN, and missed in the other two. 55 of 57 were found, and missed by 0.13 eV on average (10% of the gap), and by up to 0.67. DD-r²SCAN's missed by 0.13, HISS's by 0.18 and r²SCAN's by 0.28. Differences within a host missed by 0.14 eV, which is 90% of their mean size, though those over 0.2 eV had the right sign in 93% of pairs. The only three in oxides (Ga₂O₃ and ZnO) were all about 0.4 eV too shallow (34 to 71% of their depth). HSE06's gaps of GaN and AlN are 8% too narrow, and the other hybrids' 5 to 16% too wide. Oxides' gaps may be further off.", "relaxation_energies": "Missed. 20 were too large by 0.17 eV on average (53% of the measured mean), as an offset and not a factor, and the other hybrids' were larger still. In GaN about 0.07 eV of that comes from how the measured ones are defined. Changes within a host were good to 28%, and those over 0.1 eV had the right sign in 96% of pairs. Ten phonon energies were 37% too low, largely as they leave out the ions beyond the cell.", "light": "Missed. All 16 energies were too low, by 0.45 eV on average (17%; DD-r²SCAN's missed by 12% and HISS's by 11%) and by up to 1.3 in ZnO, though changes over 0.2 eV within a host all had the right sign. Ten widths in GaN were within 11% on average, but their order was unreliable.", "cross_sections": "Missed badly. 30 of 44 got a value. The 16 that release under three times their relaxation energy were off by a median factor of 10, and by up to 10⁵. The other 14 were off by a median factor of about 6,000, and by up to 10¹⁰ or more, nearly all too low, as were all 7 at attractive centres.", "barriers": "Missed. The cross-sections' own had a value for only 11, which missed by 0.02 eV on average, or as much as their size. Of the 16 classical barriers on the curves, 8 were under 0.1 eV, and the rest were 0.12 to 2.3 eV. So a high barrier or a small cross-section here doesn't show that the real capture is slow."}, "known_error": "A random sample, of 69 levels of 25 defects, was repeated in HSE06 in a cell about twice as large, at one k-point. In gaps over 2 eV the levels moved by 0.3% of the gap on average, the relaxation energies by 1.5% of their mean and the barriers by 5% of theirs. In narrower gaps those were 1.3%, 7% and 27%, the last mostly in a few cases. Cross-sections typically moved under twofold, but at worst by over 10⁵ (in Ge). By the later, fuller set of those repeats, about one in nine distances between the minima, and one in seven Huang–Rhys factors, moved by 10% or more. Searching 26 crossings in all coordinates changed their barriers by about 20% of their mean, and lowered 5 by over 0.1 eV. In a small cell, VASP's HSE06 repeated 172 sums of the two relaxation energies to 0.3% of their mean in the wider gaps, and to 0.5% in the narrower. In one more it ended in another electronic state, and was 55% higher. A barrier that rests on an extended curve is rough. Searching 61 defects again, with three times the random moves, found a lower state at 7 of their 183 stable charges (4%).", "definitions": "Q is the mass-weighted distance along the straight line from the higher charge's minimum (x = 0) to the lower's (x = 1). A charge's relaxation energy is its energy at the other's structure above its own minimum. Its phonon energy is from the cell's curvature along Q about that minimum, and its Huang–Rhys factor counts the phonons in its relaxation. A barrier on the curves is the least classical energy at which the two states meet, with the carrier at its band's edge. Tunnelling or a crossing off the line can make a real activation energy far lower, and a repulsive centre's field adds to it. Marcus's is (released − λ)²/4λ, for the mean relaxation energy λ, where the two are within twofold. A capture is inverted if it releases more than the final charge's relaxation energy. Light's energies are vertical ones, between the level and that band's edge. They're given where they lie in the gap and both charges keep the carrier on the defect, and don't show that it glows. A width is at half height, for a Gaussian. It takes one vibration along the line for all those in the cell, and so is narrower than they would give wherever soft and stiff ones both take part. A cross-section is for direct capture by many phonons alone, into one final structure, and is the coefficient over √(3kT/m), with the density-of-states mass. It leaves out capture through excited or hydrogen-like states, other vibrations, Auger capture and light, so a real one can be far larger. The carrier is taken to be in its band, though many oxides trap holes by themselves. A host's atom between the sites, with an empty site beside it, has sometimes just swung aside by about 1 Å, with its bonds whole. A small v is a vacancy.", "notes_with_values_in_HSE06_unless_they_name_another_method": ["In this host HSE06 traps a hole with no defect, about 0.35 eV from its band's edge. So a defect binds one only by as much as its level is deeper than that.", "Some of these results are doubtful; see the notes after them."], "band_gap_eV": {"HSE06": 5.62, "DD-r²SCAN": 6.33, "HISS": 6.49, "r²SCAN": 4.47}, "level_above_valence_band_eV": {"HSE06": 0.96, "DD-r²SCAN": 1.37, "HISS": 1.49, "r²SCAN": 0.36}, "distance_between_the_minima_u½Å": {"HSE06": 2.35, "DD-r²SCAN": 2.45, "HISS": 2.56, "r²SCAN": 2.11}, "longest_move_of_an_atom_Å": {"HSE06": 0.17, "DD-r²SCAN": 0.16, "HISS": 0.15, "r²SCAN": 0.17}, "part_of_each_relaxation_energy_from_ions_beyond_the_cell_eV": 0.29, "states": [{"charge": -1, "net_spin_μB": 1, "structure_in_HSE06": "One Al lies 0.30 Å from a 7-fold site of Hf, with 6 O at 1.85 to 2.19 Å. One Ga lies on a 7-fold site of Hf, with 6 O at 1.93 to 2.29 Å. Those two atoms are 3.81 Å apart.", "relaxation_is_a_rough_one_from_an_extended_curve_in": "HSE06, DD-r²SCAN and r²SCAN", "relaxation_energy_eV": {"HSE06": 1.09, "DD-r²SCAN": 1.21, "HISS": 1.38, "r²SCAN": 0.75}, "phonon_energy_meV": {"HSE06": 36, "DD-r²SCAN": 37, "HISS": 38, "r²SCAN": 31}, "Huang_Rhys_factor": {"HSE06": 26.0, "DD-r²SCAN": 29.0, "HISS": 33.0, "r²SCAN": 18.0}}, {"charge": -2, "net_spin_μB": 0, "structure_in_HSE06": "One Al lies on a 7-fold site of Hf, with 6 O at 1.86 to 2.15 Å. One Ga lies on a 7-fold site of Hf, with 6 O at 1.93 to 2.29 Å. Those two atoms are 3.64 Å apart.", "relaxation_energy_eV": {"HSE06": 1.4, "DD-r²SCAN": 1.44, "HISS": 1.55, "r²SCAN": 1.14}, "phonon_energy_meV": {"HSE06": 43, "DD-r²SCAN": 42, "HISS": 42, "r²SCAN": 41}, "Huang_Rhys_factor": {"HSE06": 29.0, "DD-r²SCAN": 31.0, "HISS": 33.0, "r²SCAN": 24.0}}], "electron_capture": {"reaction": "Al_Hf–Ga_Hf(-1) + e⁻ → Al_Hf–Ga_Hf(-2)", "centre": "repulsive", "energy_released_eV": {"HSE06": 4.66, "DD-r²SCAN": 4.96, "HISS": 5.01, "r²SCAN": 4.11}, "Marcus's_barrier_eV": {"HSE06": 2.35, "DD-r²SCAN": 2.49, "HISS": 2.13, "r²SCAN": "over 2.5"}, "emitted_light_eV": {"HSE06": 3.26, "DD-r²SCAN": 3.52, "HISS": 3.46, "r²SCAN": 2.97}, "its_width_at_0_K_eV": {"HSE06": 0.63, "DD-r²SCAN": 0.62, "HISS": 0.64, "r²SCAN": 0.6}, "absorbed_light_that_frees_the_carrier_eV": {"HISS": 6.39}, "doubts_on_the_cross_section": "In HSE06 the capture releases over three times its relaxation energy, where one vibration gives far too little, and other routes usually take over.", "direct_multiphonon_cross_section_at_300_K_cm²": {"HSE06": "under 1e-24", "DD-r²SCAN": "under 1e-24", "HISS": "under 1e-24", "r²SCAN": "under 1e-24"}, "in_HSE06": {"coupling_eV_per_u½Å": 0.013, "coupling_taken_at": "Al_Hf–Ga_Hf(-1)", "Sommerfeld_factor_at_300_K": 0.015}}, "hole_capture": {"reaction": "Al_Hf–Ga_Hf(-2) + h⁺ → Al_Hf–Ga_Hf(-1)", "centre": "attractive", "energy_released_eV": {"HSE06": 0.96, "DD-r²SCAN": 1.37, "HISS": 1.49, "r²SCAN": 0.36}, "barrier_rests_on_an_extended_curve_in": "HSE06, DD-r²SCAN, HISS and r²SCAN", "barrier_on_the_curves_eV": {"HSE06": 0.0, "DD-r²SCAN": 0.01, "HISS": 0.0, "r²SCAN": 0.06}, "Marcus's_barrier_eV": {"HSE06": 0.02, "DD-r²SCAN": 0.0, "HISS": 0.0, "r²SCAN": 0.09}, "emitted_light_eV": {"HISS": 0.1}, "absorbed_light_that_frees_the_carrier_eV": {"HSE06": 2.36, "DD-r²SCAN": 2.81, "HISS": 3.04, "r²SCAN": 1.5}, "doubts_on_the_cross_section": "The coupling along the line is very weak, as it is where symmetry forbids it, so other vibrations, or a band just past the edge, may carry the capture. An attractive centre often captures much faster through its hydrogen-like states.", "direct_multiphonon_cross_section_at_300_K_cm²": {"HSE06": 9.1e-16, "DD-r²SCAN": 9.9e-16, "HISS": 1.1e-15, "r²SCAN": 1.4e-16}, "its_range_among_the_hybrids_in_decades": 0.1, "in_HSE06": {"coupling_eV_per_u½Å": 0.0018, "coupling_taken_at": "Al_Hf–Ga_Hf(-1)", "Sommerfeld_factor_at_300_K": 18.0, "coefficient_at_300_K_cm³_per_s": 6.7e-09, "cross_section_cm²": {"150 K": 2e-15, "450 K": 5.4e-16}, "its_activation_energy_near_300_K_eV": -0.03}}, "agreement_between_methods": {"the_level_lies": {"in the gap's lower half": "HSE06, DD-r²SCAN, HISS and r²SCAN"}, "the_lower_barrier_on_the_curves_is": {"the hole's": "HSE06, DD-r²SCAN, HISS and r²SCAN"}, "the_electron's_capture_is": {"inverted": "HSE06, DD-r²SCAN, HISS and r²SCAN"}, "the_hole's_capture_is": {"not inverted": "HSE06 and r²SCAN", "inverted": "DD-r²SCAN and HISS"}, "range_of_λ_among_the_hybrids_as_percent_of_its_mean": 17}, "atoms_in_HSE06": {"orbital_that_takes_the_carrier": "By Löwdin's projections at x = 0.5 and one k-point, which can make like atoms differ, it has 56% on O3 (mostly p), 15% on O9 (mostly p) and 6% on O12 (mostly p), and 2% on the half of the atoms that is furthest from the defect.", "bonds_and_near_distances_that_change_most_Å_from_-1_to_-2": ["O3–O9 2.35 → 2.59", "Zr3–O3 2.345 → 2.145", "Zr4–O3 2.177 → 2.006", "Zr4–O13 2.129 → 2.237", "O9–Zr1 2.199 → 2.121", "Zr2–O9 2.348 → 2.280", "O2–Al1 1.869 → 1.932"], "columns": "atom | place at x = 0, in Å from the defect's middle | move to x = 1, in Å | moments at x = 0 and 1, in μB | Bader charges likewise", "nearest_atoms": ["Al1 | -1.33 1.36 0.04 | 0.08 -0.09 -0.08 | 0.01 0.00 | 2.59 2.59", "Ga1 | 1.33 -1.36 -0.04 | -0.04 0.04 0.02 | 0.00 0.00 | 2.03 2.03", "O2 | -2.31 2.72 -0.80 | 0.01 -0.02 -0.03 | 0.00 0.00 | -1.49 -1.47", "O3 | -0.84 0.16 -1.32 | 0.04 0.03 -0.17 | 0.67 0.00 | -0.99 -1.43", "O4 | 0.29 -2.74 -0.91 | 0.01 0.00 0.02 | 0.00 0.00 | -1.37 -1.37", "O5 | 1.75 -2.21 1.67 | 0.01 -0.01 -0.01 | 0.00 0.00 | -1.36 -1.36", "O6 | -2.72 0.24 0.95 | 0.01 -0.03 -0.02 | 0.00 0.00 | -1.46 -1.45", "O7 | 2.04 0.00 -1.33 | 0.03 0.02 0.01 | 0.01 0.00 | -1.37 -1.38", "O8 | 0.27 2.23 -0.81 | 0.01 0.00 0.00 | 0.00 0.00 | -1.43 -1.44", "O9 | -0.08 -0.23 0.87 | 0.01 0.01 0.10 | 0.19 0.00 | -1.30 -1.40", "O10 | 2.96 -2.27 -0.86 | -0.01 0.00 -0.01 | 0.00 0.00 | -1.36 -1.36", "O11 | 2.53 0.16 1.18 | 0.01 0.00 0.01 | 0.00 0.00 | -1.36 -1.37", "O12 | -3.28 -0.06 -1.60 | -0.05 -0.03 0.00 | 0.04 0.00 | -1.30 -1.31", "Zr1 | 0.91 1.10 2.31 | -0.01 -0.01 0.01 | 0.01 0.00 | 2.74 2.73", "Zr2 | -1.75 -1.14 2.25 | 0.02 0.02 0.00 | 0.00 0.00 | 2.73 2.73", "Zr3 | 0.86 1.20 -2.55 | -0.06 -0.06 0.00 | 0.00 0.00 | 2.73 2.74", "Zr4 | -1.83 -1.24 -2.66 | 0.04 0.09 0.05 | 0.01 0.00 | 2.74 2.73", "O13 | -3.51 -2.26 -3.48 | -0.01 0.00 -0.01 | 0.00 0.00 | -1.36 -1.37"]}, "curves_in_HSE06": {"columns": "x | Q in u½Å | the cell's energy in eV above its own minimum, of Al_Hf–Ga_Hf(-1) | of Al_Hf–Ga_Hf(-2). Brackets mark a point that the curve leaves out, as one charge's electrons are changing their state there or before it, and a dash one that wasn't obtained.", "points": ["-1.73 | -4.07 | 2.601 | 7.287", "-1.27 | -2.98 | 1.399 | 5.217", "-0.40 | -0.95 | 0.142 | 2.121", "0.00 | 0.00 | 0.000 | 1.110", "0.25 | 0.59 | 0.054 | 0.637", "0.50 | 1.17 | 0.213 | 0.289", "0.75 | 1.76 | 0.458 | 0.074", "1.00 | 2.35 | (0.694) | 0.000", "1.35 | 3.16 | (0.893) | 0.150", "1.69 | 3.96 | (1.358) | 0.613", "2.03 | 4.76 | – | 1.415", "2.37 | 5.57 | – | 2.618"]}, "host_crystal": {"primitive_cell_Å": ["0.0000 5.0511 0.0000", "-0.0077 0.0000 5.0781", "5.2654 0.0000 -0.0080"], "supercell_matrix": [[-2, 1, -1], [1, -2, -1], [-1, -2, 1]], "nearest_image_Å": 12.5, "means_over_directions_in_r²SCAN": {"optical_permittivity": 4.88, "static_permittivity": 23.6, "mean_longitudinal_optical_phonon_meV": 83}, "masses_of_one_band_and_valley_in_HSE06": {"electron": {"density_of_states": 1.8, "harmonic_mean": 1.8}, "hole": {"density_of_states": 2.5, "harmonic_mean": 1.7}}}, "notes_on_the_results": {"notes_with_values_in_HSE06_unless_they_name_another_method": ["This Al_Hf–Ga_Hf(-1) lies 0.47 eV above the lowest that was found at that charge, and so is metastable. The level between the two charges' lowest states is at 1.43 eV from the valence band's edge.", "Al_Hf–Ga_Hf(-1) is never the lowest charge (a negative U), by at least 0.30 eV: 0 and -2 are equal at 1.73 eV from the valence band's edge."]}, "run_times": ["HSE06 relaxation and search for lower electronic states in our DFT code, 4 runs (144 atoms): 31 to 63 s each on one H100.", "HSE06 in our DFT code: both charges' relaxations, the points of both curves, and the searches for lower electronic states (144 atoms): 261 s on one H100.", "HSE06 relaxation of the perfect supercell, and band edges in the primitive cell, in our DFT code (144 atoms): 24 s on one H200.", "HSE06 electron–phonon couplings with the band edges in our DFT code (144 atoms): 149 s on one H100.", "DD-r²SCAN in our DFT code: both charges' relaxations, the points of both curves, and the searches for lower electronic states (144 atoms): 346 s on one H100.", "DD-r²SCAN relaxation of the perfect supercell, and band edges in the primitive cell, in our DFT code (144 atoms): 24 s on one H200.", "HISS in our DFT code: both charges' relaxations, the points of both curves, and the searches for lower electronic states (144 atoms): 318 s on one H100.", "HISS relaxation of the perfect supercell, and band edges in the primitive cell, in our DFT code (144 atoms): 34 s on one H200.", "r²SCAN in our DFT code: both charges' relaxations, the points of both curves, and the searches for lower electronic states (144 atoms): 1,013 s on 32 vCPUs (AMD EPYC 9755).", "r²SCAN relaxation of the perfect supercell, and band edges in the primitive cell, in our DFT code (144 atoms): 17 s on 32 vCPUs (AMD EPYC)."]}